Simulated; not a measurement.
{"material": "amorphous Ge₀.₉Zr₀.₁O₂ on monolayer WSe₂", "family": "amorphous insulators on monolayer channels", "design": {"channel": "WSe2", "host": "Ge", "guest": "Zr", "share": 0.1, "nitrogen": 0}, "what": "one periodic stack of amorphous Ge₀.₉Zr₀.₁O₂ and monolayer WSe₂, with two interfaces", "formula": "W12Zr4Ge40H8O92Se24", "method": "A stack is periodic, with one perfect trigonal prismatic sheet of 12 formula units between the two faces of a film of the insulator. The film was melted and quenched alone by the learned potential PET-MAD, with every mass set to 25 u, and four hydrogens on each face, which extra anions balance (two H₂O in an oxide). Restraints kept it within 21 Å, the anions apart, and each hydrogen on an anion near its face. That potential, with D3's dispersion, laid the sheet on the film and set the stack's height. Then r²SCAN+rVV10 relaxed its atoms for up to about eight steps at Γ, and r²SCAN at one other k-point lined up the sheet and the film's middle by the potentials at their atoms. The insulator's edges are medians over 6 cells of the glass alone, which PET-MAD quenched and r²SCAN relaxed. They are from PBE0 with 1/ε∞ of exact exchange, in one snapshot of PET-MAD's zero-point and 300 K vibrations. The sheet is cut from the 2H crystal, as r²SCAN+rVV10 relaxes that. Its edges are the free sheet's in HSE06, each moved as spin–orbit coupling moves r²SCAN's. The code is our DFT code, but for the crystal, the spin–orbit shifts and the glass's ε∞, which are VASP's.", "check_against_measurements": {"summary": "This method failed its check, against 20 barriers for holes by photoemission on MoS₂ and WS₂ of one or more layers. A change of insulator was 1.31 eV off (root mean square), where 0.5 was allowed and predicting no change gives 1.28. The values were 1.0 eV off, and the worst, one each of TiO₂ and ZnO, 2.5 eV. Three changes of channel on silica were 0.95 eV off, against 0.57. Six conduction edges by internal photoemission were from 0.4 eV too low to 1.4 eV too high. These figures are from before hydrogen was tethered to the anions in the melt. The channel's gap, which the barrier for electrons subtracts, is unchecked, as are the density, the permittivity and the bonds.", "properties": {}}, "caveats": ["The barriers rest on the dipoles of the film's faces, which the potential and the assumed amount of hydrogen set, and the standard errors leave that out. The potential feels no long-range field, and nothing keeps a film unpolarised. So a stack's barriers are for the film's middle, between faces whose own can differ by 2 eV. An insulator that is grown on a sheet may meet it quite differently, and its screening of the sheet's gap isn't included.", "A stack has a gap if r²SCAN gives it over 0.3 eV at its one k-point. The others are averaged in, and the mean is unsound if they are the majority.", "By our own rule, a cell is partly crystallised if its cations' strongest Bragg peak is over half a perfect crystal's. Glassy ones have 0.15 to 0.4 of it, and some lie between.", "The hybrid's gaps of these glasses can miss those of real films by about 2 eV either way. Silica's is 9.9 eV against a measured 8.9 (Afanas'ev and Stesmans, 2000).", "The quick quench leaves defects in some films, such as molecules of water, or silicon with under four anions."], "this_stack": {"electron_barrier_ev": -0.127, "hole_barrier_ev": 4.887, "r2scan_gap_at_one_k_point_ev": 0.741}, "mean_of_all_stacks": {"electron_barrier_ev": 0.016, "hole_barrier_ev": 4.746, "percent_with_a_gap": 100.0}, "partly_crystallised": false, "strongest_bragg_peak_of_the_cations": 0.17, "closest_pair_across_without_hydrogen": {"atoms": "Se–O", "angstrom": 2.92}, "hydrogens_on_no_anion": 0, "quench_ps": 15.3, "structure_from_learned_potential": {"lattice_angstrom": [[11.424, 0.0, 0.0], [-5.712, 9.894, 0.0], [0.0, 0.0, 26.63]], "sites_fractional": [["W", 0.1774, 0.6747, 0.0628], ["Se", 0.8436, 0.3415, 0.0006], ["Se", 0.8434, 0.3415, 0.1252], ["W", 0.3441, 0.0081, 0.063], ["Se", 0.0108, 0.6753, 0.0007], ["Se", 0.0112, 0.6745, 0.1252], ["W", 0.1779, 0.1753, 0.0631], ["Se", 0.8457, 0.8417, 0.0009], ["Se", 0.8434, 0.8419, 0.1256], ["W", 0.3437, 0.5075, 0.0628], ["Se", 0.0111, 0.175, 0.0005], ["Se", 0.0105, 0.1752, 0.1253], ["W", 0.5106, 0.8417, 0.0624], ["Se", 0.1773, 0.5079, 0.0003], ["Se", 0.1772, 0.5077, 0.125], ["W", 0.5102, 0.3416, 0.0627], ["Se", 0.1769, 0.0076, 0.0009], ["Se", 0.1778, 0.0086, 0.1257], ["W", 0.6781, 0.6751, 0.0628], ["Se", 0.3437, 0.3413, 0.0001], ["Se", 0.3444, 0.3419, 0.1255], ["W", 0.8444, 0.0083, 0.0628], ["Se", 0.5104, 0.674, 0.0007], ["Se", 0.5118, 0.6759, 0.1243], ["W", 0.6768, 0.1757, 0.0623], ["Se", 0.3437, 0.8412, 0.0002], ["Se", 0.3443, 0.8411, 0.1253], ["W", 0.8436, 0.5083, 0.0628], ["Se", 0.5098, 0.1749, 0.0001], ["Se", 0.5107, 0.1754, 0.1251], ["W", 0.0109, 0.8414, 0.0634], ["Se", 0.6772, 0.5084, 0.0002], ["Se", 0.6769, 0.5083, 0.1252], ["W", 0.0105, 0.3416, 0.0627], ["Se", 0.6774, 0.008, 1.0], ["Se", 0.6772, 0.0098, 0.124], ["O", 0.4422, 0.0804, 0.5636], ["Ge", 0.7108, 0.6601, 0.3645], ["O", 0.6266, 0.0499, 0.6306], ["O", 0.1346, 0.9282, 0.8005], ["O", 0.6711, 0.6645, 0.8096], ["O", 0.3965, 0.6087, 0.887], ["O", 0.1983, 0.3574, 0.515], ["O", 0.4309, 0.8305, 0.574], ["Ge", 0.2943, 0.0273, 0.8266], ["O", 0.9042, 0.6484, 0.499], ["Ge", 0.0906, 0.4889, 0.6601], ["O", 0.5488, 0.5253, 0.3483], ["O", 0.2039, 0.482, 0.702], ["O", 0.4598, 0.3448, 0.6206], ["O", 0.7383, 0.6793, 0.4288], ["Ge", 0.056, 0.647, 0.502], ["Ge", 0.4195, 0.3884, 0.3797], ["Zr", 0.4014, 0.5979, 0.6755], ["O", 0.6548, 0.5484, 0.5563], ["O", 0.4968, 0.621, 0.6124], ["O", 0.2016, 0.2912, 0.6154], ["O", 0.6543, 0.9763, 0.8233], ["O", 0.9916, 0.0582, 0.3585], ["O", 0.5878, 0.2067, 0.4691], ["O", 0.23, 0.0764, 0.6649], ["O", 0.5194, 0.9953, 0.7387], ["O", 0.3715, 0.1765, 0.786], ["O", 0.4245, 0.7799, 0.6783], ["O", 0.3872, 0.4353, 0.4385], ["O", 0.1281, 0.1757, 0.7947], ["Ge", 0.1758, 0.4824, 0.4865], ["Ge", 0.5637, 0.9379, 0.681], ["Ge", 0.5546, 0.9226, 0.4152], ["O", 0.8396, 0.6567, 0.7398], ["O", 0.5204, 0.9282, 0.4795], ["Ge", 0.2918, 0.2846, 0.7728], ["O", 0.161, 0.4747, 0.4223], ["O", 0.2094, 0.6251, 0.2341], ["Ge", 0.6333, 0.6865, 0.5716], ["O", 0.2767, 0.842, 0.3749], ["Ge", 0.4643, 0.7825, 0.5155], ["O", 0.4607, 0.2662, 0.3992], ["O", 0.0987, 0.6115, 0.3303], ["Ge", 0.1173, 0.6804, 0.2714], ["O", 0.2327, 0.386, 0.2405], ["O", 0.7833, 0.8224, 0.5967], ["O", 0.8477, 0.1552, 0.7473], ["O", 0.8832, 0.8917, 0.4985], ["Ge", 0.666, 0.5888, 0.751], ["Ge", 0.2643, 0.7594, 0.5936], ["Zr", 0.2469, 0.64, 0.3791], ["O", 0.3075, 0.644, 0.5032], ["O", 0.9919, 0.5542, 0.6835], ["Ge", 0.2841, 0.2973, 0.4781], ["Ge", 0.0241, 0.2125, 0.6159], ["O", 0.7006, 0.3029, 0.355], ["Ge", 0.7887, 0.7639, 0.8546], ["O", 0.4516, 0.7584, 0.3975], ["O", 0.2042, 0.8576, 0.2695], ["O", 0.0349, 0.4861, 0.512], ["O", 0.6682, 0.2203, 0.7984], ["O", 0.6688, 0.91, 0.2265], ["Ge", 0.4284, 0.1288, 0.5013], ["O", 0.9803, 0.1017, 0.6672], ["Ge", 0.651, 0.0133, 0.2707], ["Ge", 0.156, 0.1284, 0.3802], ["O", 0.6832, 0.4115, 0.8768], ["O", 0.4637, 0.6492, 0.2341], ["O", 0.5269, 0.1876, 0.6734], ["Ge", 0.5629, 0.1552, 0.6112], ["Ge", 0.8594, 0.0295, 0.713], ["O", 0.3716, 0.4401, 0.8032], ["O", 0.9815, 0.3368, 0.6285], ["O", 0.3841, 0.9423, 0.8287], ["Ge", 0.0266, 0.997, 0.7972], ["Ge", 0.3005, 0.5539, 0.2613], ["O", 0.905, 0.2448, 0.8458], ["O", 0.8803, 0.6887, 0.8774], ["O", 0.7355, 0.5343, 0.6543], ["Zr", 0.5515, 0.228, 0.7448], ["O", 0.6899, 0.4155, 0.2581], ["O", 0.4131, 0.7215, 0.7898], ["Ge", 0.4902, 0.8978, 0.7955], ["O", 0.5918, 0.7417, 0.5172], ["O", 0.1473, 0.7168, 0.4465], ["Ge", 0.8964, 0.6347, 0.6811], ["Ge", 0.1374, 0.9226, 0.631], ["O", 0.5218, 0.0454, 0.3847], ["O", 0.9174, 0.9378, 0.747], ["Ge", 0.339, 0.5676, 0.8258], ["Ge", 0.77, 0.1474, 0.8048], ["O", 0.227, 0.0239, 0.3703], ["O", 0.3326, 0.3232, 0.7099], ["Ge", 0.1934, 0.8878, 0.421], ["O", 0.6796, 0.3167, 0.5887], ["O", 0.8249, 0.6227, 0.3345], ["Ge", 0.8901, 0.768, 0.4623], ["O", 0.971, 0.494, 0.8989], ["O", 0.6957, 0.9091, 0.6969], ["Zr", 0.3511, 0.9766, 0.316], ["O", 0.2202, 0.5986, 0.6176], ["O", 0.1637, 0.486, 0.8243], ["O", 0.7303, 0.9817, 0.4123], ["Ge", 0.9992, 0.4242, 0.8429], ["O", 0.7322, 0.6682, 0.2392], ["O", 0.6848, 0.175, 0.2511], ["Ge", 0.8535, 0.5275, 0.8652], ["O", 0.3123, 0.5638, 0.3256], ["Ge", 0.6327, 0.4368, 0.6043], ["O", 0.7848, 0.0685, 0.313], ["O", 0.6044, 0.4133, 0.7546], ["O", 0.6792, 0.7723, 0.8994], ["Ge", 0.3038, 0.2464, 0.6491], ["O", 0.9588, 0.6226, 0.2423], ["O", 0.136, 0.7475, 0.5547], ["O", 0.4855, 0.9253, 0.2924], ["O", 0.0245, 0.857, 0.4211], ["O", 0.9111, 0.4896, 0.8078], ["O", 0.4613, 0.1724, 0.2962], ["O", 0.9394, 0.1063, 0.5654], ["O", 0.5498, 0.6103, 0.7172], ["O", 0.0807, 0.9666, 0.577], ["O", 0.2641, 0.284, 0.3482], ["O", 0.3778, 0.2482, 0.5149], ["O", 0.9149, 0.9363, 0.8482], ["O", 0.1596, 0.1591, 0.4445], ["O", 0.2974, 0.1018, 0.8838], ["Ge", 0.8163, 0.979, 0.3581], ["O", 0.2588, 0.8723, 0.637], ["O", 0.9891, 0.8, 0.6596], ["Ge", 0.9202, 0.9428, 0.5605], ["O", 0.7401, 0.8109, 0.3361], ["O", 0.2977, 0.9894, 0.471], ["Ge", 0.8062, 0.5843, 0.2704], ["Ge", 0.5808, 0.2158, 0.4029], ["Ge", 0.6364, 0.2666, 0.2914], ["H", 0.7603, 0.7562, 0.2535], ["H", 0.5225, 0.6134, 0.242], ["H", 0.2222, 0.331, 0.2697], ["H", 0.5865, 0.8205, 0.2282], ["H", 0.4953, 0.6618, 0.889], ["H", 0.7011, 0.8651, 0.9033], ["H", 0.6586, 0.3349, 0.8548], ["H", 0.2526, 0.0396, 0.9115]]}, "structure_after_r2scan": {"lattice_angstrom": [[11.424, 0.0, 0.0], [-5.712, 9.894, 0.0], [0.0, 0.0, 26.63]], "sites_fractional": [["W", 0.2586, 0.6397, 0.0596], ["Se", 0.9264, 0.307, 0.9973], ["Se", 0.9252, 0.3063, 0.1231], ["W", 0.4271, 0.9734, 0.0594], ["Se", 0.0923, 0.6396, 0.997], ["Se", 0.0925, 0.6404, 0.1225], ["W", 0.2597, 0.1408, 0.06], ["Se", 0.9247, 0.8053, 0.997], ["Se", 0.9267, 0.807, 0.1229], ["W", 0.4243, 0.4717, 0.0609], ["Se", 0.0934, 0.1408, 0.9971], ["Se", 0.0927, 0.1395, 0.1229], ["W", 0.592, 0.8057, 0.06], ["Se", 0.2582, 0.4718, 0.9976], ["Se", 0.2577, 0.4736, 0.123], ["W", 0.5921, 0.3066, 0.0601], ["Se", 0.2592, 0.9734, 0.9975], ["Se", 0.2596, 0.9727, 0.1222], ["W", 0.7592, 0.6399, 0.0606], ["Se", 0.426, 0.3074, 0.9974], ["Se", 0.4256, 0.3057, 0.1235], ["W", 0.9277, 0.9732, 0.0596], ["Se", 0.5902, 0.6362, 0.9986], ["Se", 0.592, 0.6396, 0.1232], ["W", 0.7595, 0.1407, 0.0598], ["Se", 0.4263, 0.806, 0.9968], ["Se", 0.4244, 0.8059, 0.1219], ["W", 0.9262, 0.4734, 0.06], ["Se", 0.5933, 0.1411, 0.9969], ["Se", 0.5924, 0.1398, 0.1225], ["W", 0.0916, 0.8057, 0.0596], ["Se", 0.7594, 0.4739, 0.9978], ["Se", 0.7594, 0.473, 0.1231], ["W", 0.0917, 0.3059, 0.0603], ["Se", 0.7599, 0.9735, 0.9976], ["Se", 0.7615, 0.9733, 0.1217], ["O", 0.4084, 0.0853, 0.5668], ["Ge", 0.6898, 0.6641, 0.3669], ["O", 0.6021, 0.0571, 0.632], ["O", 0.1193, 0.9369, 0.7955], ["O", 0.6534, 0.6783, 0.8082], ["O", 0.3862, 0.6211, 0.8872], ["O", 0.1705, 0.3676, 0.5169], ["O", 0.4145, 0.8401, 0.5743], ["Ge", 0.2734, 0.0318, 0.8263], ["O", 0.8865, 0.6646, 0.5041], ["Ge", 0.0706, 0.4953, 0.66], ["O", 0.5296, 0.5255, 0.3518], ["O", 0.1832, 0.4879, 0.702], ["O", 0.439, 0.3595, 0.6225], ["O", 0.7161, 0.678, 0.4316], ["Ge", 0.0373, 0.6609, 0.5045], ["Ge", 0.3934, 0.3971, 0.3834], ["Zr", 0.3813, 0.5992, 0.6761], ["O", 0.6325, 0.5539, 0.5562], ["O", 0.475, 0.6276, 0.6121], ["O", 0.1822, 0.2982, 0.6161], ["O", 0.6337, 0.9781, 0.8211], ["O", 0.9661, 0.0657, 0.3596], ["O", 0.5594, 0.2194, 0.4749], ["O", 0.208, 0.0812, 0.6644], ["O", 0.4976, 0.9983, 0.7379], ["O", 0.3534, 0.1852, 0.7866], ["O", 0.4035, 0.7819, 0.6778], ["O", 0.3616, 0.4455, 0.4422], ["O", 0.1087, 0.1827, 0.7941], ["Ge", 0.1531, 0.4944, 0.4873], ["Ge", 0.542, 0.9407, 0.6811], ["Ge", 0.5335, 0.9396, 0.416], ["O", 0.8207, 0.6629, 0.7394], ["O", 0.5099, 0.9442, 0.4817], ["Ge", 0.2732, 0.2918, 0.7736], ["O", 0.1419, 0.4867, 0.4232], ["O", 0.1918, 0.6295, 0.2352], ["Ge", 0.6104, 0.692, 0.5712], ["O", 0.2526, 0.8509, 0.3759], ["Ge", 0.4446, 0.7927, 0.5146], ["O", 0.4242, 0.2699, 0.4059], ["O", 0.0811, 0.6191, 0.3309], ["Ge", 0.0999, 0.686, 0.2712], ["O", 0.2361, 0.401, 0.2466], ["O", 0.7601, 0.8284, 0.5964], ["O", 0.8255, 0.1587, 0.7459], ["O", 0.8579, 0.9, 0.4988], ["Ge", 0.6476, 0.5963, 0.7517], ["Ge", 0.2488, 0.7673, 0.5949], ["Zr", 0.2293, 0.6512, 0.3792], ["O", 0.2832, 0.6556, 0.5063], ["O", 0.9701, 0.558, 0.6832], ["Ge", 0.2552, 0.3049, 0.4804], ["Ge", 0.0049, 0.2194, 0.6156], ["O", 0.6723, 0.3233, 0.3627], ["Ge", 0.7745, 0.7718, 0.8537], ["O", 0.4296, 0.7716, 0.4034], ["O", 0.1876, 0.864, 0.2708], ["O", 0.0126, 0.4984, 0.5131], ["O", 0.6492, 0.224, 0.7977], ["O", 0.6053, 0.9514, 0.2117], ["Ge", 0.3978, 0.1366, 0.5045], ["O", 0.9604, 0.1075, 0.6665], ["Ge", 0.6263, 0.0328, 0.2688], ["Ge", 0.1299, 0.1371, 0.3818], ["O", 0.6585, 0.4284, 0.8696], ["O", 0.4513, 0.6736, 0.2311], ["O", 0.4976, 0.1934, 0.6741], ["Ge", 0.5336, 0.1582, 0.613], ["Ge", 0.839, 0.0338, 0.7122], ["O", 0.3559, 0.4499, 0.8018], ["O", 0.9622, 0.3434, 0.6283], ["O", 0.3679, 0.9516, 0.8286], ["Ge", 0.0095, 0.0035, 0.7959], ["Ge", 0.2946, 0.5707, 0.2616], ["O", 0.8853, 0.2433, 0.8448], ["O", 0.8707, 0.696, 0.8696], ["O", 0.7176, 0.5402, 0.6535], ["Zr", 0.5321, 0.2353, 0.7457], ["O", 0.661, 0.4334, 0.2641], ["O", 0.3875, 0.7249, 0.7889], ["Ge", 0.4691, 0.9017, 0.7951], ["O", 0.5672, 0.7447, 0.5164], ["O", 0.1252, 0.7284, 0.4486], ["Ge", 0.877, 0.641, 0.681], ["Ge", 0.1184, 0.9275, 0.6302], ["O", 0.4906, 0.059, 0.39], ["O", 0.8996, 0.944, 0.7454], ["Ge", 0.3222, 0.5745, 0.8275], ["Ge", 0.7495, 0.1493, 0.8042], ["O", 0.2009, 0.0327, 0.3723], ["O", 0.3096, 0.3286, 0.7103], ["Ge", 0.1701, 0.8972, 0.4219], ["O", 0.6508, 0.3182, 0.589], ["O", 0.8113, 0.6395, 0.3362], ["Ge", 0.8676, 0.7755, 0.4639], ["O", 0.9378, 0.4858, 0.8983], ["O", 0.676, 0.9134, 0.6949], ["Zr", 0.3292, 0.9883, 0.3177], ["O", 0.1989, 0.604, 0.6172], ["O", 0.1465, 0.4847, 0.8293], ["O", 0.7089, 0.0106, 0.4059], ["Ge", 0.9789, 0.4229, 0.8437], ["O", 0.7204, 0.6871, 0.2413], ["O", 0.6759, 0.2043, 0.2622], ["Ge", 0.8329, 0.5296, 0.8616], ["O", 0.3086, 0.5893, 0.3264], ["Ge", 0.6104, 0.4428, 0.6046], ["O", 0.7713, 0.0516, 0.299], ["O", 0.5859, 0.421, 0.7544], ["O", 0.6645, 0.7767, 0.8979], ["Ge", 0.2834, 0.2517, 0.6499], ["O", 0.9399, 0.628, 0.2436], ["O", 0.1186, 0.7589, 0.5577], ["O", 0.4725, 0.9446, 0.3006], ["O", 0.0007, 0.8654, 0.4227], ["O", 0.8967, 0.4898, 0.8058], ["O", 0.4372, 0.1869, 0.3015], ["O", 0.919, 0.1132, 0.5653], ["O", 0.5326, 0.6168, 0.7164], ["O", 0.0591, 0.9729, 0.577], ["O", 0.2383, 0.295, 0.3513], ["O", 0.3425, 0.2518, 0.5191], ["O", 0.9002, 0.9442, 0.8471], ["O", 0.1307, 0.1682, 0.4463], ["O", 0.2652, 0.1008, 0.8828], ["Ge", 0.7909, 0.9862, 0.3547], ["O", 0.2416, 0.8796, 0.6386], ["O", 0.9698, 0.8051, 0.6586], ["Ge", 0.8983, 0.9494, 0.5608], ["O", 0.7074, 0.8123, 0.3415], ["O", 0.2715, 0.9964, 0.4732], ["Ge", 0.7905, 0.5994, 0.2717], ["Ge", 0.5512, 0.2285, 0.4085], ["Ge", 0.6121, 0.2872, 0.2984], ["H", 0.7667, 0.7818, 0.2501], ["H", 0.5183, 0.6471, 0.2383], ["H", 0.2196, 0.3503, 0.2776], ["H", 0.545, 0.8537, 0.2172], ["H", 0.4853, 0.6745, 0.8894], ["H", 0.7064, 0.8553, 0.9198], ["H", 0.6313, 0.3394, 0.8562], ["H", 0.26, 0.0492, 0.9129]]}, "definitions": "The barrier for holes is the channel's valence edge less the insulator's, and that for electrons is the insulator's conduction edge less the channel's. By our own rule, the glass's valence edge passes over one filled level for every 20 anions, which in oxides usually puts it 0.2 to 0.7 eV under the highest, and with nitrogen can put it further. Its conduction edge passes over up to as many empty levels that are spread over fewer than ten atoms.", "run_times": ["r²SCAN and HSE06 on the channel in our DFT code, 2 runs (3 to 12 atoms): 24 to 45 s each on 16 vCPUs (AMD EPYC, Intel Xeon).", "melt, quench and vibrations of the glass with PET-MAD, 6 runs (114 atoms): 2,086 to 2,244 s each on 4 vCPUs (AMD EPYC).", "r²SCAN relaxation of the glass in our DFT code, 6 runs (114 atoms): 181 to 609 s each on 16 vCPUs (AMD EPYC, Intel Xeon).", "levels of the glass in our DFT code, once with HSE06 and twice with dielectric-dependent PBE0, 6 runs (114 atoms): 412 to 1,887 s each on 16 vCPUs (AMD EPYC, Intel Xeon).", "melt and quench of the film with PET-MAD, 16 runs (144 atoms): 1,118 to 3,330 s each on 4 vCPUs (AMD EPYC, Intel Xeon).", "relaxation of the sheet on the film with PET-MAD and D3, 16 runs (180 atoms): 287 to 1,591 s each on 4 vCPUs (AMD EPYC, Intel Xeon).", "r²SCAN+rVV10 relaxation of the stack in our DFT code, 16 runs (180 atoms): 99 to 253 s each on 16 vCPUs (AMD EPYC, Intel Xeon)."]}